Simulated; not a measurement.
{"material": "amorphous SnO₂", "defect": "Ni in place of Sn", "method": "These results are calculated by density functional theory, in the hybrid HSE06 unless a key names another functional. The film is modelled by 6 periodic cells, with no surface, which were chosen from 8 for a low energy and a wide gap. First the learned potential PET-MAD-S 1.6 quenched them from the melt at about 60 K/ps, with springs to keep hot anions from pairing. r²SCAN then aged each by keeping whichever of over 100 local disturbances lowered it, and r²SCAN+rVV10 relaxed it to zero stress. Plain r²SCAN then relaxed its atoms once more. Each site is a random Sn atom of a cell. The film only relaxes about the defect, and isn't melted or annealed with it, so an impurity that was there during growth may be bonded otherwise. Our plane-wave PAW DFT code relaxed each charge at fixed volume and spin, first in r²SCAN (500 eV) from distorted starts and from the neighbouring charges' structures, and then in HSE06 (450 eV) from the best of those, at the k-point (¼, ¼, ¼), with Γ too for the band edges. Spin–orbit coupling and zero-point motion are left out. Charged cells have Kumagai and Oba's correction, and vertical levels that of Gake et al., both in our own code, with the film's dielectric constants from perturbation theory in r²SCAN, at Γ in one to three of its cells.", "known_error": "In our tests, mostly on vacancies, H and main-group guests in oxides and nitrides, a site's thermodynamic level in HSE06 moved by 0.05 eV in VASP at the same structures (root mean square), by 0.2 in a cell four times as large, and by 0.2 with 60% more starts, which moved a mean of six sites by 0.1. Most hardly moved, and a few by 1 eV or more. Those starts moved HSE06's vertical levels by 0.4 eV, and formation energies in both HSE06 and r²SCAN by 0.2, apart from two sites in Si₃N₄. Where we compared them, HSE06's gaps of such cells lay from about 1.5 eV under measured ones (SiO₂ and AlN) to about 1 over (Nb₂O₅), so whether a level near an edge is in a real film's gap isn't settled.", "check_against_measurements": "In HSE06, eleven vertical levels in amorphous oxides were 0.9 eV from measured absorption, photoemission and detrapping energies (root mean square), which misses our bar of 0.6, though an absorption also has the attraction that these leave out. The error in a change was 1.2 eV, against 2.1 for predicting none. HSE06's thermodynamic levels in two silicate glasses failed against redox potentials in melts: under 80% of pairs were in order, and changes were worse than predicting none. A melt compensates each charge and these cells don't, and the errors follow the defect's charge, by about 1 eV for each unit.", "definitions": "A level is the Fermi level at which two relaxed charges are equal in energy, whatever barrier lies between them. A vertical level keeps the atoms of its first charge, and has no attraction between electron and hole. Each method's edges are its own highest filled and lowest empty levels of the same cell with nothing added. They can be tail states, and they and the film's own traps can lie on the miscoordinated atoms that a fast quench leaves. U is the level at which a charge gains an electron less that at which it loses one. It is given only at sites where every carrier is on or beside the defect, and the spin on the Ni changes in both steps with no bond between anions made or broken, so its mean needn't be the difference of the mean levels. A carrier counts as spread if under about half of it lies in a sphere of 15 atoms' volume. So small a cell can't hold a shallow, hydrogen-like state. A state with no unpaired electron is spin-restricted. Each method has its own state of each charge, which is the lowest that it found, except that one with a spread carrier has to be 0.7 eV lower to count, and one with a carrier trapped elsewhere 0.5 eV. Charges that weren't tried can be lower, as the film itself can trap further carriers. A bond is any contact within 0.45 Å of the covalent radii's sum that no third atom bridges at over 80°. Formation energies have the Fermi level at the method's own valence edge, and exchange atoms with fcc Ni and grey Sn. They leave out what the glass itself gained, where undoing the defect shows a gain. If the Ni held all the change, its formal valence would be the charge plus 4. An atom's spin or share is that in its Voronoi cell.", "charges_tried": ["+1", "0", "−1", "−2", "−3"], "site": "6 of 6", "place_angstrom": [7.88, 5.45, 7.72], "bonds_of_the_Sn_that_was_there_in_r2scan": "O at 2.01, O at 2.05, O at 2.08, O at 2.09, O at 2.09, O at 2.15 Å", "the_host_cells_atoms_by_number_of_bonds_in_r2scan": {"O": {"2": 8, "3": 61, "4": 1}, "Sn": {"5": 7, "6": 28}}, "structure_before_relaxing_made_from_the_r2scan_host": {"lattice_angstrom": [[11.036, -0.02, -0.331], [-0.02, 10.767, -0.171], [-0.331, -0.171, 11.378]], "positions_angstrom": {"O1": [4.85, 9.28, 6.89], "O2": [3.89, 9.91, 4.09], "O3": [2.71, 6.24, 3.47], "O4": [9.47, 9.41, 8.02], "O5": [6.16, 4.84, 8.57], "O6": [8.44, 7.43, 4.58], "O7": [1.76, 2.31, 2.91], "O8": [10.11, 1.2, 3.82], "O9": [5.57, 9.32, 1.49], "O10": [2.18, 9.19, 8.8], "O11": [1.41, 1.11, 9.73], "O12": [7.77, 2.54, 9.96], "O13": [6.33, 2.31, 7.04], "O14": [0.44, 9.58, 10.88], "O15": [3.7, 8.34, 10.75], "O16": [6.9, 0.8, 0.77], "O17": [3.95, 3.95, 4.07], "O18": [7.13, 0.04, 8.0], "O19": [1.82, 6.3, 9.83], "O20": [2.27, 10.71, 1.93], "O21": [5.94, 9.47, 9.78], "O22": [2.13, 7.87, 5.91], "O23": [10.85, 1.7, 0.72], "O24": [-0.2, 7.07, 3.4], "O25": [8.54, 2.58, 1.86], "O26": [10.04, 9.32, 5.06], "O27": [0.37, 2.41, 6.87], "O28": [5.15, 2.22, 10.38], "O29": [0.41, 4.64, 2.21], "O30": [4.96, 6.5, 1.28], "O31": [3.71, 0.07, 11.08], "O32": [8.27, 8.08, 1.56], "O33": [3.18, 2.52, 0.39], "O34": [0.71, 10.38, 7.2], "O35": [2.19, 5.55, 7.22], "O36": [7.56, 7.76, 10.46], "O37": [3.95, 7.14, 8.32], "O38": [6.51, 0.27, 5.11], "O39": [2.63, 3.28, 8.81], "O40": [7.45, 5.03, 0.3], "O41": [5.82, 8.35, 4.37], "O42": [4.09, 4.14, 6.58], "O43": [0.75, 4.85, 5.16], "O44": [4.21, 1.64, 5.51], "O45": [4.13, 0.46, 8.41], "O46": [6.8, 5.04, 5.98], "O47": [0.28, 3.77, 10.74], "O48": [0.1, 4.55, 8.33], "O49": [8.9, 5.67, 9.53], "O50": [8.75, 3.62, 7.44], "O51": [8.96, 1.18, 6.1], "O52": [8.42, 10.25, 10.65], "O53": [2.62, 5.11, 1.09], "O54": [7.68, 7.57, 7.45], "O55": [9.31, 3.83, 4.5], "O56": [1.39, 0.34, 4.61], "O57": [9.99, 1.33, 8.86], "O58": [6.19, 5.39, 3.31], "O59": [2.34, 7.82, 1.09], "O60": [9.43, 5.92, 6.42], "O61": [4.3, 4.95, 10.26], "O62": [8.78, 5.51, 2.22], "O63": [4.53, 6.48, 5.41], "O64": [-0.05, 7.38, 8.27], "O65": [10.6, 9.62, 1.99], "O66": [6.87, 2.84, 3.99], "O67": [7.91, 10.31, 2.98], "O68": [4.86, 1.07, 2.82], "O69": [10.82, 6.63, 0.1], "O70": [5.52, 3.57, 1.5], "Sn71": [4.28, 5.11, 2.45], "Sn72": [-0.12, 5.76, 9.91], "Sn73": [5.42, 0.49, 6.83], "Sn74": [8.78, 6.56, 0.27], "Sn75": [3.81, 5.01, 8.33], "Sn76": [3.31, 1.68, 9.77], "Sn77": [8.8, 1.57, 0.14], "Sn78": [7.35, 4.09, 2.28], "Sn79": [3.29, 6.45, 11.25], "Sn80": [0.55, 2.72, 8.95], "Sn81": [5.83, 10.04, 3.29], "Sn82": [1.43, 3.25, 1.09], "Sn83": [8.2, 1.77, 7.95], "Sn84": [-0.12, 0.58, 5.96], "Sn85": [6.14, 3.91, 10.3], "Sn86": [9.55, 7.96, 6.49], "Sn87": [3.93, 8.38, 5.34], "Sn88": [5.52, 3.35, 5.45], "Sn89": [11.24, 10.25, 8.74], "Sn90": [9.36, 8.68, 3.19], "Sn91": [6.6, 6.61, 4.8], "Sn92": [8.15, 1.3, 4.24], "Sn93": [7.17, 9.48, 0.36], "Sn94": [10.37, 4.1, 6.19], "Sn95": [4.18, 9.2, 8.94], "Sn96": [2.78, 5.3, 5.3], "Sn97": [0.42, 0.61, 2.7], "Sn98": [1.91, 7.44, 7.88], "Sn99": [3.13, 1.02, 3.88], "Sn100": [5.05, 1.63, 0.93], "Sn101": [2.59, 9.67, 0.28], "Sn102": [7.71, 9.14, 8.89], "Sn103": [1.22, 6.54, 2.03], "Sn104": [10.31, 5.11, 3.42], "Ni105": [7.88, 5.45, 7.72]}}, "gap_in_hse06_ev": 2.37, "gap_in_r2scan_ev": 1.29, "levels": [{"charges": "+1/0", "above_valence_edge_in_hse06_ev": 1.11, "below_conduction_edge_in_hse06_ev": 1.27, "above_valence_edge_in_r2scan_ev": 0.02}, {"charges": "0/−1", "above_valence_edge_in_hse06_ev": 1.3, "below_conduction_edge_in_hse06_ev": 1.08, "above_valence_edge_in_r2scan_ev": 0.58}, {"charges": "−1/−2", "above_valence_edge_in_hse06_ev": 1.37, "below_conduction_edge_in_hse06_ev": 1.0, "above_valence_edge_in_r2scan_ev": 1.02}, {"charges": "−2/−3", "above_valence_edge_in_hse06_ev": null, "below_conduction_edge_in_hse06_ev": null, "notes_on_hse06": ["Here there is no value, as a carrier is spread over the cell at charge −3."]}], "vertical_levels": [{"from_charge": "+1", "to_charge": "0", "above_valence_edge_in_hse06_ev": 2.34, "below_conduction_edge_in_hse06_ev": 0.03}, {"from_charge": "0", "to_charge": "+1", "above_valence_edge_in_hse06_ev": 0.02, "below_conduction_edge_in_hse06_ev": 2.35}, {"from_charge": "−1", "to_charge": "−2", "above_valence_edge_in_hse06_ev": 2.71, "below_conduction_edge_in_hse06_ev": -0.34, "notes_on_hse06": ["Here it lies within the conduction band."]}], "states_in_hse06": [{"charge": "+1", "unpaired_electrons": 1, "carriers": "on or beside the defect", "lowest_of_the_charges_tried_at_fermi_levels": "below 1.11 eV", "formation_energy_in_r2scan_ev": 3.94, "correction_included_in_hse06_ev": -0.04, "bonds_of_the_added_Ni": "O at 1.83, O at 1.83, O at 1.86, O at 1.89, O at 1.96 Å", "new_bonds_between_anions": ["O46–O60 at 1.39 Å"], "atoms_with_most_spin": [{"atom": "Ni105", "spin": 1.01}, {"atom": "O50", "spin": 0.11, "from_the_added_atom_angstrom": 2.0, "bonds": "Sn at 1.94, Ni at 1.96, Sn at 2.08 Å"}], "other_minima": [{"uncorrected_energy_over_this_in_hse06_ev": 0.77, "unpaired_electrons": 3, "carriers": "some trapped elsewhere in the film"}, {"uncorrected_energy_over_this_in_hse06_ev": 0.77, "unpaired_electrons": 1, "carriers": "some trapped elsewhere in the film"}, {"uncorrected_energy_over_this_in_hse06_ev": 0.91, "unpaired_electrons": 1}, {"uncorrected_energy_over_this_in_hse06_ev": 0.98, "unpaired_electrons": 5, "carriers": "some trapped elsewhere in the film"}, {"uncorrected_energy_over_this_in_hse06_ev": 1.05, "unpaired_electrons": 1}, {"uncorrected_energy_over_this_in_hse06_ev": 1.11, "unpaired_electrons": 3}, {"uncorrected_energy_over_this_in_hse06_ev": 1.18, "unpaired_electrons": 1}, {"uncorrected_energy_over_this_in_hse06_ev": 1.3, "unpaired_electrons": 5}, {"uncorrected_energy_over_this_in_hse06_ev": 1.4, "unpaired_electrons": 3}], "unpaired_electrons_tried_in_either_method": [1, 3, 5], "starts": {"HSE06": 12, "r²SCAN": 20}, "largest_force_ev_per_angstrom": 0.008, "relaxed_positions_of_atoms_that_moved_over_0.15_angstrom": {"O3": [2.86, 6.29, 3.46], "O4": [9.74, 9.01, 8.66], "O6": [8.74, 7.14, 4.3], "O10": [2.1, 9.12, 8.52], "O11": [1.57, 1.04, 9.35], "O14": [0.7, 9.84, 11.0], "O18": [7.29, 0.09, 8.05], "O19": [1.64, 6.38, 9.8], "O20": [2.24, 10.59, 2.08], "O22": [2.44, 7.53, 5.82], "O24": [-0.07, 7.26, 3.3], "O25": [8.36, 2.48, 2.01], "O26": [9.79, 9.52, 4.86], "O29": [0.51, 4.69, 2.41], "O34": [0.08, 10.14, 7.18], "O35": [2.31, 5.37, 7.25], "O38": [6.42, 0.44, 5.07], "O41": [6.09, 8.49, 4.39], "O42": [4.36, 4.27, 6.47], "O43": [0.7, 5.04, 5.24], "O44": [4.02, 1.47, 5.6], "O46": [7.69, 5.47, 6.2], "O54": [7.83, 8.18, 7.11], "O55": [9.3, 4.05, 4.5], "O56": [1.3, 0.23, 4.67], "O60": [8.97, 5.88, 6.56], "O62": [8.91, 5.45, 2.08], "O63": [4.93, 6.48, 5.43], "O64": [-0.04, 7.13, 7.4], "O65": [10.43, 9.76, 1.84], "O66": [6.87, 2.96, 4.11], "Sn72": [-0.14, 5.52, 10.09], "Sn73": [5.54, 0.42, 6.92], "Sn75": [4.0, 4.96, 8.26], "Sn77": [8.7, 1.52, 0.25], "Sn86": [9.73, 8.51, 6.6], "Sn87": [4.18, 8.3, 5.32], "Sn88": [5.28, 2.99, 5.32], "Sn91": [6.85, 6.75, 4.77], "Sn93": [7.03, 9.45, 0.29], "Sn98": [1.88, 7.27, 7.81], "Sn99": [3.04, 0.82, 3.92], "Sn101": [2.77, 9.68, 0.43], "Sn104": [10.28, 5.43, 3.51], "Ni105": [7.95, 5.31, 8.01]}}, {"charge": "0", "unpaired_electrons": 2, "carriers": "on or beside the defect", "lowest_of_the_charges_tried_at_fermi_levels": "above 1.11 eV and below 1.30 eV", "formation_energy_in_r2scan_ev": 3.96, "bonds_of_the_added_Ni": "O at 1.96, O at 1.96, O at 1.97, O at 1.97, O at 2.06 Å", "new_bonds_between_anions": ["O46–O60 at 1.45 Å"], "atoms_with_most_spin": [{"atom": "Ni105", "spin": 1.73}], "other_minima": [{"uncorrected_energy_over_this_in_hse06_ev": 0.44, "unpaired_electrons": 2}, {"uncorrected_energy_over_this_in_hse06_ev": 0.44, "unpaired_electrons": 4, "carriers": "some trapped elsewhere in the film"}, {"uncorrected_energy_over_this_in_hse06_ev": 0.48, "unpaired_electrons": 0}, {"uncorrected_energy_over_this_in_hse06_ev": 1.35, "unpaired_electrons": 0}, {"uncorrected_energy_over_this_in_hse06_ev": 2.1, "unpaired_electrons": 4, "carriers": "some away from the defect"}], "unpaired_electrons_tried_in_either_method": [0, 2, 4], "starts": {"HSE06": 6, "r²SCAN": 28}, "largest_force_ev_per_angstrom": 0.013, "relaxed_positions_of_atoms_that_moved_over_0.15_angstrom": {"O2": [3.94, 9.74, 4.05], "O3": [2.88, 6.28, 3.48], "O4": [9.73, 9.0, 8.65], "O5": [6.12, 4.7, 8.52], "O6": [8.74, 7.12, 4.18], "O10": [2.12, 9.14, 8.53], "O11": [1.54, 1.05, 9.35], "O14": [0.69, 9.82, 10.99], "O18": [7.26, 0.11, 8.06], "O19": [1.66, 6.41, 9.83], "O20": [2.23, 10.58, 2.07], "O22": [2.45, 7.53, 5.83], "O24": [-0.04, 7.26, 3.32], "O25": [8.37, 2.47, 1.98], "O26": [9.8, 9.49, 4.86], "O29": [0.52, 4.68, 2.43], "O34": [0.07, 10.14, 7.18], "O35": [2.31, 5.38, 7.28], "O38": [6.42, 0.39, 5.05], "O41": [6.1, 8.43, 4.38], "O42": [4.25, 4.21, 6.43], "O43": [0.69, 5.06, 5.26], "O44": [4.02, 1.44, 5.57], "O46": [7.69, 5.52, 6.15], "O47": [0.39, 3.65, 10.75], "O49": [8.96, 5.56, 9.75], "O54": [7.81, 8.22, 7.09], "O55": [9.32, 4.01, 4.46], "O56": [1.29, 0.23, 4.67], "O60": [9.05, 5.93, 6.47], "O62": [8.94, 5.42, 2.02], "O63": [4.92, 6.43, 5.42], "O64": [0.0, 7.15, 7.44], "O65": [10.44, 9.75, 1.82], "Sn72": [-0.11, 5.53, 10.13], "Sn75": [4.02, 4.95, 8.26], "Sn86": [9.73, 8.46, 6.59], "Sn87": [4.2, 8.26, 5.32], "Sn88": [5.27, 3.0, 5.28], "Sn91": [6.87, 6.69, 4.76], "Sn98": [1.91, 7.27, 7.82], "Sn99": [3.04, 0.78, 3.91], "Sn101": [2.75, 9.67, 0.41], "Sn104": [10.26, 5.44, 3.51], "Ni105": [7.94, 5.29, 8.08]}}, {"charge": "−1", "unpaired_electrons": 1, "carriers": "on or beside the defect", "lowest_of_the_charges_tried_at_fermi_levels": "above 1.30 eV and below 1.37 eV", "formation_energy_in_r2scan_ev": 4.54, "correction_included_in_hse06_ev": 0.22, "bonds_of_the_added_Ni": "O at 1.84, O at 1.84, O at 1.92, O at 1.95, O at 2.15 Å", "atoms_with_most_spin": [{"atom": "Ni105", "spin": 0.95}], "other_minima": [{"uncorrected_energy_over_this_in_hse06_ev": 0.12, "unpaired_electrons": 3}, {"uncorrected_energy_over_this_in_hse06_ev": 1.94, "unpaired_electrons": 3, "carriers": "some away from the defect"}, {"uncorrected_energy_over_this_in_hse06_ev": 1.94, "unpaired_electrons": 1, "carriers": "some spread over the cell"}], "unpaired_electrons_tried_in_either_method": [1, 3], "starts": {"HSE06": 6, "r²SCAN": 15}, "largest_force_ev_per_angstrom": 0.01, "relaxed_positions_of_atoms_that_moved_over_0.15_angstrom": {"O6": [8.55, 7.27, 4.53], "O54": [7.58, 7.78, 7.28], "O60": [9.22, 5.88, 6.62], "Ni105": [7.82, 5.31, 7.66]}}, {"charge": "−2", "unpaired_electrons": 2, "carriers": "on or beside the defect", "lowest_of_the_charges_tried_at_fermi_levels": "above 1.37 eV", "formation_energy_in_r2scan_ev": 5.56, "correction_included_in_hse06_ev": 0.58, "bonds_of_the_added_Ni": "O at 1.96, O at 1.99, O at 2.05, O at 2.20, O at 2.20 Å", "atoms_with_most_spin": [{"atom": "Ni105", "spin": 1.77}], "unpaired_electrons_tried_in_either_method": [0, 2], "starts": {"HSE06": 1, "r²SCAN": 12}, "largest_force_ev_per_angstrom": 0.023, "relaxed_positions_of_atoms_that_moved_over_0.15_angstrom": {"O5": [6.05, 4.74, 8.52], "O6": [8.29, 7.6, 4.56], "O43": [0.89, 4.61, 5.12], "O55": [9.4, 3.68, 4.45], "O60": [9.88, 5.99, 5.67], "O64": [-0.11, 7.25, 8.2], "Sn104": [10.31, 5.23, 3.62], "Ni105": [7.76, 5.36, 7.77]}}, {"charge": "−3", "unpaired_electrons": 3, "carriers": "some spread over the cell", "bonds_of_the_added_Ni": "O at 1.96, O at 1.99, O at 2.05, O at 2.19, O at 2.19 Å", "atoms_with_most_spin": [{"atom": "Ni105", "spin": 1.78}], "other_minima": [{"uncorrected_energy_over_this_in_hse06_ev": 0.0, "unpaired_electrons": 1}, {"uncorrected_energy_over_this_in_hse06_ev": 0.05, "unpaired_electrons": 3}], "unpaired_electrons_tried_in_either_method": [1, 3], "starts": {"HSE06": 5, "r²SCAN": 18}, "largest_force_ev_per_angstrom": 0.017, "relaxed_positions_of_atoms_that_moved_over_0.15_angstrom": {"O6": [8.29, 7.61, 4.56], "O25": [8.42, 2.48, 1.93], "O43": [0.88, 4.61, 5.12], "O55": [9.4, 3.66, 4.44], "O60": [9.87, 5.97, 5.66], "O64": [-0.12, 7.24, 8.2], "Sn104": [10.31, 5.23, 3.62]}}]}